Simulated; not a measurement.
{"formula": "Sc8IrAl2", "space_group": "Immm", "property": "electric field gradients and quadrupole couplings", "method": {"name": "r²SCAN", "program": "dft", "known_error": "These runs use the DFT code's usual PAW data, as the ground state did."}, "notes": ["The gradients are for atoms at rest. Vzz is the tensor's principal value of largest size. A coupling is the size of eQVzz/h, for the isotope's tabulated quadrupole moment Q (Stone, IAEA, INDC(NDS)-0833, 2021). A site's number counts its element's sites in the structure's order.", "Spin–orbit coupling is left out, which can move the gradients at and beside Ir. In our tests it moved some heavy elements' by next to nothing, and Bi's in Bi₂Se₃ by over half.", "The gradients are those of the magnetic state, whose order, uneven filling of the orbitals or slight distortion can give a site a gradient or an asymmetry that the structure's symmetry forbids. Where it makes a site's atoms differ, the largest is given. An NQR line leaves out the hyperfine field of that order, which would split it.", "The remaining notes are on the crystal's structure and ground state.", "r²SCAN can give a metal moments that are too large, or that the real one lacks, and can choose the wrong order."], "caution": "Some of these results are doubtful; see the notes after them.", "structure": {"cell": {"a": 4.943, "b": 6.508, "c": 14.715}, "sites": [["Sc", "4g", 0, 0.2493, 0], ["Sc", "4i", 0, 0, 0.1879], ["Sc", "8l", 0, 0.2367, 0.3676], ["Ir", "2b", 0, 0.5, 0.5], ["Al", "4j", 0.5, 0, 0.3142]], "relaxed_in": "r²SCAN", "starting_structure": "a calculated one from the Alexandria database"}, "values": {"sites": {"Sc1": {"Vzz_1e21_V_per_m2": 0.88, "asymmetry": 0.78, "isotope": "45Sc", "quadrupole_coupling_size_MHz": 4.7, "highest_NQR_line_MHz": 0.943}, "Sc2": {"Vzz_1e21_V_per_m2": -0.7, "asymmetry": 0.86, "isotope": "45Sc", "quadrupole_coupling_size_MHz": 3.74, "highest_NQR_line_MHz": 0.737}, "Sc3": {"Vzz_1e21_V_per_m2": -3.62, "asymmetry": 0.61, "isotope": "45Sc", "quadrupole_coupling_size_MHz": 19.3, "highest_NQR_line_MHz": 3.97}, "Ir": {"Vzz_1e21_V_per_m2": -28.8, "asymmetry": 0.33, "Vzz_axis": "along a", "isotope": "191Ir", "quadrupole_coupling_size_MHz": 568, "highest_NQR_line_MHz": 289}, "Al": {"Vzz_1e21_V_per_m2": -1.1, "asymmetry": 0.41, "isotope": "27Al", "quadrupole_coupling_size_MHz": 3.91, "highest_NQR_line_MHz": 1.14}}}, "ground_state": {"method": "r²SCAN", "program": "dft", "energy_above_hull_meV_per_atom": 54, "magnetic_order": "ferromagnetic"}, "notes_on_the_results": {"notes": ["By Löwdin's projections in the DFT code, Ir's d orbitals hold 8.09 electrons, and dxy + dx²−y² − (dxz + dyz)/2 − dz² is 0.00, with z along the axis of Vzz. These counts move charge from anions to cations, so they compare only between sites with like neighbours, and to about 0.03 electron. A positive imbalance makes Vzz more positive, but uneven p orbitals, which aren't counted, often outweigh it.", "The gradient at Ir is less sure than the known error says.", "At Sc1, Sc2, Sc3 and Al, a coarser mesh of k-points may change the gradient by up to a quarter, or by 0.04 × 10²¹ V/m² where it is small.", "Where the asymmetry is near 1, Vzz's sign and axis say little."]}, "run_times": {"this_property": ["r²SCAN single point with electric field gradients (11 atoms, 960 k-points, spin-polarised): 74 s on 16 vCPUs (Intel Xeon).", "r²SCAN single point with electric field gradients on a coarser k-mesh as a check (11 atoms, 432 k-points, spin-polarised): 4.4 min on 4 vCPUs (Intel Xeon).", "r²SCAN single point (11 atoms, 480 k-points, spin-polarised): 46 s on 16 vCPUs (AMD EPYC).", "Together these used 50 vCPU-minutes."]}}